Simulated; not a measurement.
{"material": "amorphous B₆₈H₃₂ at 1.469 g/cm³", "nominal_atomic_percent": {"B": 68.0, "H": 32.0}, "how_its_cells_were_made": "Learned potentials (NEPs) cooled 6 melts of about 128 atoms (starting temperature 2000 to 2300 K) at 4.3 to 18 K/ps, at the stated density. Of several coolings of each, the amorphous one of lowest energy was annealed by the learned potential PET-MAD. The amorphous ones were 6 from NEP89. VASP, in r²SCAN+rVV10 without spin, then relaxed each glass's atoms at 0 K. Springs hindered gas molecules from forming while it was hot. The density is an input. So fast a quench leaves far more dangling bonds than a real film has, and the composition may really crystallise or unmix.", "cell": "Number 2 of 5. One cell's values scatter about the glass's.", "atoms_in_the_cell": {"B": 87, "H": 41}, "structure": {"method": "A learned potential's quench, last relaxed in r²SCAN+rVV10 by our DFT code.", "cubic_cell_side_angstrom": 10.353, "positions_angstrom": {"B": [[10.09, 10.11, 7.93], [10.26, 5.73, 6.62], [8.52, 5.88, 2.9], [9.3, 2.68, 0.06], [3.65, 2.69, 3.96], [0.53, 6.81, 0.57], [4.52, 9.7, 1.13], [5.77, 0.31, 8.98], [8.63, 6.67, 8.94], [7.92, 5.18, 1.61], [8.83, 9.51, 10.33], [7.31, 8.35, 2.67], [1.62, 5.72, 3.49], [0.26, 3.31, 2.85], [1.66, 3.81, 8.92], [8.78, 7.47, 3.13], [0.36, 4.74, 8.25], [7.91, 4.27, 7.8], [7.5, 9.17, 1.07], [0.15, 5.16, 0.69], [9.72, 4.83, 2.27], [0.59, 0.6, 9.43], [7.73, 10.06, 2.66], [3.18, 8.85, 0.26], [10.16, 8.58, 3.41], [2.35, 8.5, 9.07], [2.21, 10.04, 9.61], [7.27, 0.9, 8.27], [6.03, 9.53, 0.25], [0.06, 1.45, 7.99], [4.51, 5.35, 3.16], [10.26, 8.4, 0.16], [7.82, 5.14, 9.26], [3.43, 0.63, 0.34], [7.97, 1.33, 6.59], [4.47, 1.57, 9.44], [8.98, 10.33, 1.45], [10.13, 7.7, 1.88], [1.08, 5.42, 5.36], [8.66, 0.14, 8.99], [0.92, 3.35, 7.35], [3.49, 3.59, 5.52], [9.28, 2.39, 7.21], [8.57, 7.76, 10.29], [0.75, 9.22, 9.05], [9.66, 5.33, 9.49], [4.8, 9.48, 7.81], [4.25, 0.77, 7.89], [7.49, 5.96, 7.73], [2.45, 6.5, 4.98], [1.01, 4.11, 4.21], [7.0, 4.55, 0.29], [0.01, 6.47, 8.27], [8.4, 10.14, 7.33], [8.75, 1.92, 9.04], [5.69, 8.77, 9.07], [8.97, 6.78, 7.17], [9.59, 0.9, 0.09], [8.45, 8.97, 3.88], [2.09, 2.72, 4.64], [9.46, 10.17, 3.06], [3.96, 3.77, 2.6], [7.93, 3.48, 9.65], [3.02, 9.85, 7.94], [3.22, 6.48, 3.44], [10.0, 3.58, 1.24], [0.16, 9.39, 1.88], [1.66, 3.8, 5.86], [4.88, 8.27, 0.2], [2.87, 1.09, 8.97], [5.26, 0.75, 0.37], [0.6, 6.12, 2.11], [1.51, 2.13, 8.69], [8.55, 5.24, 6.43], [0.3, 3.83, 9.98], [2.99, 5.17, 2.31], [8.03, 3.39, 1.11], [8.22, 7.25, 1.53], [2.2, 3.64, 3.07], [0.94, 7.52, 9.26], [4.06, 5.61, 4.91], [4.73, 4.0, 4.21], [2.7, 5.18, 6.08], [7.64, 2.52, 7.87], [9.63, 4.06, 7.06], [4.05, 8.13, 8.9], [9.7, 0.74, 6.55]], "H": [[1.23, 9.88, 1.7], [5.08, 7.21, 0.7], [7.35, 1.47, 5.59], [2.81, 1.22, 1.16], [5.81, 1.54, 1.07], [2.75, 4.25, 9.08], [8.89, 7.77, 6.54], [2.87, 5.39, 1.15], [6.92, 3.5, 7.32], [10.2, 0.68, 5.49], [4.69, 2.74, 9.42], [2.38, 7.6, 5.43], [6.58, 8.13, 8.61], [10.2, 2.26, 3.17], [9.93, 0.73, 3.62], [7.34, 5.31, 2.88], [4.46, 9.64, 2.31], [7.63, 2.7, 1.99], [8.05, 5.04, 5.37], [6.24, 7.93, 2.98], [6.89, 0.51, 2.92], [1.47, 3.06, 2.13], [1.62, 1.63, 4.65], [3.38, 7.58, 3.01], [8.17, 9.05, 5.02], [5.45, 5.88, 2.68], [2.58, 8.21, 1.07], [4.06, 7.02, 8.48], [4.39, 1.34, 6.87], [5.86, 3.7, 4.45], [4.4, 3.24, 1.64], [5.15, 9.16, 6.71], [4.92, 6.16, 5.53], [7.84, 9.16, 7.01], [4.06, 1.58, 3.84], [2.92, 5.52, 7.19], [4.05, 3.14, 6.47], [5.82, 4.57, 0.47], [2.37, 9.75, 6.94], [0.61, 8.39, 4.26], [6.41, 6.34, 7.43]]}}, "density": {"method": "It's an input.", "g_per_cm3": 1.47}, "pressure": {"method": "The static pressure at that density, in r²SCAN+rVV10 by our DFT code.", "known_error": "It was within 1.5 GPa of VASP's in 19 films. It depends on the quench, and isn't a prediction of a deposited film's stress.", "gpa": -0.4}, "thermal_conductivity": {"method": "Calculated by the harmonic theory of Allen and Feldman, in r²SCAN+rVV10 without spin, by our plane-wave PAW DFT code. That relaxed the cell's atoms again at its volume, to 0.003 eV/Å, and found its force constants by perturbation theory, at 500 eV and the k-point (¼, ¼, ¼). They were interpolated to 4×4×4 wavevectors. The long-ranged forces of the Born charges are left out in this cell, where the filled and empty levels at that k-point, which may be a defect's, lie within 0.5 eV, and the levels there are smeared by 0.05 eV. A mode's diffusivity sums its couplings to the others by the heat flux, and we gave that sum's delta function a Gaussian's standard deviation of 1.9 meV, which is four spacings of the lower half of the modes. The modes have Bose–Einstein statistics, and the structure is frozen at every temperature. Anharmonicity, the long free paths of sound waves, any electrons' heat and a film's interfaces are left out.", "known_error": "It failed its check, and can read far too low. For 17 films of silicon nitride, silicon and carbon at room temperature, it gave a median 0.7 of the measured value, and 0.4 to 1.0 for eight in ten. It told them apart no better than one constant does. Hydrogenated silicon came out at a third of the measured value, and a bulk diamond-like carbon at under a tenth. Three carbon films read 0.8 to 1.5 at room temperature, and 0.4 to 0.9 at 100 K.", "cautions": ["Some of these results are doubtful; see the notes after them."], "at_300_k_w_per_m_k": 0.475, "along_x_y_and_z_at_300_k_w_per_m_k": [0.433, 0.604, 0.388], "by_temperature_w_per_m_k": {"100 K": 0.202, "150 K": 0.283, "200 K": 0.357, "250 K": 0.421, "300 K": 0.475, "400 K": 0.553, "500 K": 0.603, "600 K": 0.635}, "notes_on_the_results": {"cautions": ["In this cell, halving or doubling the Gaussian changes the value at 100 K by 23%."]}}, "notes_on_the_results": {"remarks": ["At this density 1 of the 6 melts ended with a large hole, or with no network that runs through the cell in all three directions, and is left out."]}, "run_times": ["r²SCAN+rVV10 relaxation, perturbation theory and Allen–Feldman sums in our DFT code (128 atoms): 493 s on 16 vCPUs (AMD EPYC)."]}